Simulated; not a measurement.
{"formula": "KV3O8", "space_group": "P2_1/m", "property": "Seebeck coefficient against doping and temperature", "of": {"carriers": "holes"}, "method": {"name": "Boltzmann equation at a constant relaxation time, on HSE06's bands with spin–orbit coupling, as our own script fitted them to its levels and r²SCAN's", "program": "The DFT code and BoltzTraP2 26.3.1", "known_error": "In our only tests with gaps over 1 eV in r²SCAN, on three oxides and TiCoSb, whose gaps reach 2.2 eV, it fell short of all 14 measured coefficients, typically by a third."}, "notes": ["BoltzTraP2 interpolated the bands from 128 k-points that symmetry leaves distinct, and misses further points near the edges by about 2 meV.", "Each mass is that of one parabolic band with as many holes and the same conductivity or Seebeck coefficient.", "The values without an axis are for grains of all orientations side by side. In so low a symmetry the axes are the conductivity's principal ones, which are found anew at each doping and temperature.", "While one sign of carrier conducts, the coefficient depends on how the relaxation time changes with energy, and not on its length. The second set of values has scattering in proportion to the density of states, which in doped crystals missed measurements by more, nearly always falling short, and sometimes had the wrong sign.", "Doping only moves the Fermi level in the static crystal's bands, which is crude at 10²¹ per cm³. Phonon drag and polarons are left out, and whether the crystal can be so doped or so heated isn't calculated.", "The remaining notes are on the crystal's structure and ground state.", "In our tests on thirteen oxides of pentavalent V, the gap in r²SCAN was from 13% narrower than the measured one to 30% wider, and more often wider."], "caution": "Some of these results are doubtful; see the notes after them.", "values": {"net_doping_per_cm3": [1e+18, 1e+19, 1e+20, 1e+21], "seebeck_coefficient_microvolt_per_K": {"300 K": [766, 568, 370, 176], "600 K": [814, 616, 417, 217], "900 K": [843, 644, 446, 247]}, "seebeck_coefficient_with_scattering_by_density_of_states_microvolt_per_K": {"300 K": [721, 523, 328, 152], "600 K": [801, 603, 405, 210], "900 K": [842, 643, 445, 248]}, "seebeck_coefficient_by_axis_microvolt_per_K": {"best conducting": {"300 K": [793, 594, 396, 193], "600 K": [817, 619, 420, 216], "900 K": [834, 636, 437, 236]}, "second": {"300 K": [749, 551, 353, 161], "600 K": [817, 619, 420, 224], "900 K": [858, 660, 461, 265]}, "third": {"300 K": [680, 482, 284, 94], "600 K": [770, 571, 374, 186], "900 K": [844, 646, 449, 260]}}, "conductivity_over_relaxation_time_1e18_per_ohm_m_s": {"300 K": [0.0035, 0.035, 0.35, 3.5], "600 K": [0.003, 0.03, 0.3, 2.9], "900 K": [0.0025, 0.025, 0.25, 2.4]}, "conductivity_over_relaxation_time_by_axis_1e18_per_ohm_m_s": {"best conducting": {"300 K": [0.0058, 0.058, 0.59, 6.4], "600 K": [0.0055, 0.055, 0.55, 5.4], "900 K": [0.0046, 0.046, 0.46, 4.4]}, "second": {"300 K": [0.0037, 0.037, 0.36, 3.4], "600 K": [0.0029, 0.029, 0.29, 2.8], "900 K": [0.0026, 0.026, 0.26, 2.5]}, "third": {"300 K": [0.001, 0.01, 0.1, 0.65], "600 K": [0.00051, 0.0051, 0.05, 0.42], "900 K": [0.00039, 0.0039, 0.038, 0.36]}}, "fermi_level_below_the_valence_band_top_eV": {"300 K": [-0.16, -0.11, -0.04, 0.03], "600 K": [-0.38, -0.26, -0.14, -0.02], "900 K": [-0.62, -0.44, -0.26, -0.07]}, "conductivity_mass_in_electron_masses": {"300 K": [8.0, 8.0, 8.0, 8.1], "600 K": [9.4, 9.4, 9.5, 9.8], "900 K": [11, 11, 11, 12]}, "seebeck_mass_in_electron_masses": {"300 K": [8.3, 8.3, 8.2, 7.8], "600 K": [6.0, 6.0, 6.0, 5.6], "900 K": [5.0, 5.0, 5.0, 4.7]}, "highest_power_factor_over_relaxation_time_1e10_W_per_m_K2_s": {"300 K": 11, "600 K": 14, "900 K": 15}, "doping_at_that_power_factor_per_cm3": {"300 K": 1e+21, "600 K": 1e+21, "900 K": 1e+21}, "seebeck_coefficient_at_that_power_factor_microvolt_per_K": {"300 K": 176, "600 K": 217, "900 K": 247}, "gap_of_these_bands_eV": 3.46}, "structure": {"cell": {"a": 5.001, "b": 8.396, "c": 7.702, "beta": 98.37}, "sites": [["K", "2e", 0.0387, 0.25, 0.4395], ["V", "2e", 0.0735, 0.25, 0.9268], ["V", "4f", 0.4463, 0.5543, 0.1879], ["O", "2e", 0.4068, 0.25, 0.739], ["O", "2e", 0.8901, 0.25, 0.0789], ["O", "4f", 0.1226, 0.6003, 0.2319], ["O", "4f", 0.3179, 0.0877, 0.9942], ["O", "4f", 0.4205, 0.5652, 0.6638]], "relaxed_in": "r²SCAN", "starting_structure": "a calculated one from the Materials Project"}, "ground_state": {"method": "r²SCAN", "program": "dft", "energy_above_hull_meV_per_atom": 0, "magnetic_order": "none"}, "notes_on_the_results": {"notes": ["The holes are so heavy that they may hop rather than move in bands, which the calculation assumes.", "The bands are r²SCAN's, corrected by a fit to HSE06's own levels at 49 k-points. Near the edges the fit misses a point that is left out of it by about 10 meV, on average.", "The bands have a gap of 3.46 eV, against a gap of 2.31 eV in r²SCAN with spin–orbit coupling.", "Within 0.3 eV of their top, the valence bands have maxima at Γ (one valley) and at the zone-boundary point k = (0, 0.5, 0) (one valley, 0.06 eV lower). Here k is in the reciprocal axes of the conventional cell. Near the valence band's top the fit misses one of HSE06's own levels by 32 meV, so a valley there may be only the fit's, and the holes' masses and coefficients may be well off. Valleys with a barrier of under 15 meV between them count as one.", "The highest power factor is sought among the dopings of 10¹⁷ to 10²¹ per cm³ that give the coefficient the carriers' own sign, and leave the Fermi level within 0.5 eV of the gap. At 300, 600 and 900 K it is still rising at one of those limits."]}, "run_times": {"this_property": ["r²SCAN+SOC single point with band energies, 4 runs (24 atoms, 36 k-points): from 12 s (bands at 7 k-points) to 69 s (bands at 60 k-points) on 16 vCPUs, summing to 3.2 min.", "Gaussian-process model of a hybrid's correction to the bands, 4 runs: 1 to 3 s each on 4 vCPUs (AMD EPYC), summing to 8 s.", "HSE06+SOC single point with band energies, 4 runs (24 atoms, 12 k-points, light settings): from 1.8 min (bands at 9 k-points) to 3.5 min (bands at 12 k-points) on 32 vCPUs (Intel Xeon), summing to 11 min.", "BoltzTraP2, band interpolation and Boltzmann transport (24 atoms, 18 bands, 128 irreducible k-points): 5 s on 4 vCPUs (AMD EPYC).", "BoltzTraP2, band interpolation and search for valleys (24 atoms, 18 bands, 128 irreducible k-points): 2 s on 4 vCPUs (AMD EPYC).", "Together these used 6.5 vCPU-hours."]}}